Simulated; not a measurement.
{"formula": "Ta3Ni2Si", "space_group": "Fd-3m", "property": "surface energy and work function", "of": {"face": "(1 0 0)", "terminations": ["2 Si, with 2 Ni at 0.47 Å beneath it as cut", "2 Ni, with Ta at 0.39 Å beneath it as cut"]}, "method": {"name": "r²SCAN on a slab", "program": "dft", "known_error": "In our r²SCAN tests, work functions were 0.2 eV too low on average and up to 0.7 (37 faces of 16 crystals), and five elements' mean surface energies within 21% of measurement; compounds' are untested."}, "notes": ["The slab has no spin, so any moment that Ni would take up at the face is left out.", "The surface stress is rough: in our test on one face of a metal, it went from 0.8 to 1.9 N/m with the mesh and the thickness.", "The cut breaks 19.4 Ta–Ni (2.66 to 2.72 Å), 19.4 Ta–Ta (2.88 to 3.19 Å), 9.7 Ni–Si (2.40 Å) and 9.7 Ta–Si (2.74 Å) bonds per nm², for the two new faces together.", "The slab's two sides differ, so its energy and stress are their means, and any pair of numbers is in the order of the terminations.", "The slab is bare and stoichiometric. A learned potential (PET-OMat) chose its cut and starting positions, from which r²SCAN relaxed it, with its middle held. A reconstruction may have been missed, and no other thickness was tried.", "The values leave out spin–orbit coupling."], "structure": {"origin_choice": 2, "cell": {"a": 11.115}, "sites": [["Ta", "48f", 0.4222, 0.125, 0.125], ["Ni", "32e", 0.2074, 0.2074, 0.2074], ["Si", "16c", 0, 0, 0]], "relaxed_in": "r²SCAN", "starting_structure": "a calculated one from the Materials Project", "slab": {"atoms": 48, "thickness_A": 11.1, "surface_cell": {"a": 7.86, "b": 7.86, "gamma": 90.0}}}, "values": {"mean_surface_energy_J_per_m2": 2.88, "work_function_eV": [4.96, 4.66], "mean_tensile_surface_stress_averaged_over_directions_N_per_m": 3.6, "outer_atoms_move_out_from_slab_middle_A": [{"Si": -0.17}, {"Ni": -0.14}]}, "ground_state": {"method": "r²SCAN", "program": "dft", "energy_above_hull_meV_per_atom": 84, "magnetic_order": "none"}, "notes_on_the_results": {"notes": ["Another cut of this face gives 2.86 J/m²."]}, "run_times": {"this_property": ["The learned potential PET-OMat, first guess at the structure, which DFT may not use (24 atoms): 9 s on 4 vCPUs (AMD EPYC).", "The learned potential PET-OMat, screening and relaxations of candidate slabs, 4 runs: from 97 s to 4.0 min (both of those: at most 112 atoms, 1 face) on 16 vCPUs, summing to 11 min.", "r²SCAN relaxation in a fixed cell, 6 runs (cell with vacuum): from 35 s (48 atoms, 25 k-points, 5 steps) to 4.7 min (96 atoms, 15 k-points, 8 steps) on 16 vCPUs, summing to 12 min.", "r²SCAN single point, 11 runs: from 26 s (48 atoms, 49 k-points, cell with vacuum) to 5.4 min (96 atoms, 28 k-points, cell with vacuum) on 16 vCPUs, summing to 17 min.", "Together these used 11 vCPU-hours.", "These runs were for 6 cuts of its faces together."]}}